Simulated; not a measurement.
{"material": "amorphous SiO₂/largely crystalline HfO₂ with an oxide layer of 50% Ac and 50% Ge", "family": "dipole layers between amorphous silica and largely crystalline hafnia", "design": {"dopant": "Ge", "codopant": "Ac", "share": 50}, "added_cations_1e14_per_cm2": {"Ac": 3.63, "Ge": 3.63}, "method": "Learned potentials made this structure. NEP89 quenched the two films, and PET-MAD relaxed them, and then, with every mass set to 25 u, melted the middle of the stack at 5000 K, held it at 3200 K for 4.5 ps, cooled it to 1400 K in 9 ps and then to 100 K, and relaxed it. r²SCAN at 500 eV (PAW, Γ point, dipole correction) then relaxed it for up to 12 steps, towards 0.12 eV/Å. Atoms tagged 0 stayed where the potentials put them, and those tagged 2 moved as one body. The undoped stacks' and crystalline oxides' values were calculated beforehand in the DFT code, with the same PAW files. A threshold shift is the vacuum step of a blank, which is the same stack with a layer of HfO₂, less this stack's.", "check_against_measurements": "This method missed its check: for six elements, differences between mean shifts were 0.32 V off, where 0.25 was allowed and predicting no change gives 0.44. That supports a large change's direction, and not its size. The other quantities are unchecked. No measured shift was compared for Ac. No measured shift was compared for Ge.", "limits": "There is no silicon channel, gate metal or fixed charge, and the layer was put at the interface by hand. The potentials have no explicit long-range electrostatics. PET-MAD's energies favour large dipoles more than r²SCAN's do, so it probably exaggerates differences between layers. The slab's free faces can set its gap. The melt's height is fixed by an assumed volume for each oxide, which the added thickness mostly repeats.", "note": "This is one small glass. Its step scatters from glass to glass by 0.6 to 1.2 V, depending on the layer, so only the mean of many is a prediction. A state's shares are as the DFT code divides it among the atoms, and another division would give other shares.", "zero_of_the_shifts": "The blank only adds HfO₂ to HfO₂, which should shift nothing, yet its vacuum step lies 0.26 ± 0.05 V from that of the stack with no layer, for an unknown cause. So the zero of these shifts is unsure by about that much, and those from the blank were mostly more negative than the measured ones.", "threshold_shift_of_all_cells_V": {"mean": -0.442, "standard_error": 0.082, "cells": 124, "mean_from_the_stack_with_no_layer": -0.177}, "r2SCAN": {"vacuum_step_hafnia_less_silica_eV": -1.766, "slab_gap_eV": 3.71, "highest_filled_state_shares": {"O": 0.95, "Si": 0.02, "Hf": 0.0, "Ac": 0.02, "Ge": 0.01}, "lowest_empty_state_shares": {"O": 0.41, "Si": 0.0, "Hf": 0.59, "Ac": 0.0, "Ge": 0.0}, "threshold_shift_V": 0.351, "largest_force_left_eV_per_angstrom": 0.049, "dopants": {"Ac": {"effective_coordination_number": 5.44, "oxygen_bond_angstrom": 2.502, "share_of_its_oxygens_on_Si": 0.33, "share_of_its_oxygens_on_Hf": 0.52}, "Ge": {"effective_coordination_number": 3.92, "oxygen_bond_angstrom": 1.756, "share_of_its_oxygens_on_Si": 0.21, "share_of_its_oxygens_on_Hf": 0.36}}, "Si_O_Si_bridges": 44, "oxygens_on_one_Si": 8, "O_O_bonds": 0}, "structure_from_the_learned_potentials": {"cell_angstrom": [10.5, 10.5, 29.0], "elements": "O O O O O Si Si O Si Si Si O Si Si O O O Si O Si Si O O Si Si Si O O O O O Si O O O O O O O O Si O O O Si O O O O O O O O Si O O O Si Si O Si Si Si O Si O Si O O O O O Hf O O O Hf O Hf O O O O O O O Hf O O O Hf Hf O O O O Hf O O O O O O Hf Hf O Hf O Hf O O Hf O O Hf Hf O O Hf O Hf O Hf O Hf O Hf O O Hf O Hf O O Hf O O O O O O O Hf Hf O Ac Ge Ge Ac O O O Ac O O O O O Ac O Ge Ge O O O O", "tags": "1010110000001111001011010011000100110011101000010101110010110100101101102112222212121122122122212121111111122221112221122112111222121212212112111111111111111111111111", "positions_angstrom": [[9.282, 7.276, 9.742], [6.463, 9.793, 5.081], [6.865, 6.871, 13.882], [7.145, 3.904, 5.462], [6.318, 3.792, 12.933], [9.349, 0.735, 8.849], [5.062, 9.721, 5.919], [4.737, 3.018, 6.005], [2.286, 0.317, 5.999], [1.471, 7.931, 7.268], [6.609, 5.971, 8.354], [3.157, 4.156, 7.735], [1.939, 6.816, 11.231], [8.553, 6.024, 10.486], [1.177, 8.16, 8.825], [1.87, 6.227, 12.772], [5.326, 6.929, 7.98], [5.747, 4.28, 6.197], [3.763, 7.716, 13.75], [3.699, 2.698, 7.195], [10.454, 8.38, 9.86], [4.905, 5.903, 12.139], [3.79, 0.089, 5.363], [5.086, 4.292, 12.053], [8.681, 3.822, 6.03], [6.807, 9.943, 8.348], [9.891, 9.909, 9.671], [5.425, 8.722, 12.154], [4.597, 8.189, 5.809], [6.177, 4.528, 7.748], [0.676, 4.201, 8.374], [4.134, 2.503, 9.938], [8.748, 3.639, 7.65], [8.982, 10.395, 5.142], [0.718, 7.9, 11.219], [7.004, 5.982, 9.927], [1.889, 9.407, 6.71], [8.011, 6.479, 7.634], [9.786, 2.13, 9.586], [7.717, 0.741, 8.777], [2.134, 4.362, 9.042], [4.516, 2.015, 8.414], [5.093, 3.706, 10.516], [9.978, 0.842, 7.358], [9.97, 1.032, 5.742], [5.452, 10.163, 7.458], [8.366, 7.775, 5.319], [2.598, 3.091, 9.951], [2.732, 6.909, 7.015], [3.322, 7.649, 11.115], [0.962, 0.732, 5.135], [3.734, 3.569, 12.756], [4.127, 1.306, 11.046], [4.44, 7.456, 12.261], [9.45, 2.54, 5.383], [2.49, 1.681, 6.872], [8.648, 6.065, 12.108], [7.912, 9.303, 5.66], [6.709, 9.395, 11.371], [6.488, 9.207, 9.754], [9.066, 6.73, 6.374], [8.233, 7.356, 13.051], [4.341, 6.862, 6.67], [4.889, 5.607, 5.765], [2.419, 6.838, 14.196], [9.337, 5.275, 5.692], [9.742, 3.631, 8.92], [6.946, 0.37, 11.893], [0.046, 7.358, 6.704], [2.027, 5.651, 10.064], [9.229, 4.598, 10.105], [7.828, 9.237, 7.294], [9.647, 9.368, 22.379], [8.339, 6.122, 16.267], [8.376, 3.082, 15.394], [0.26, 0.618, 22.1], [6.979, 7.618, 23.47], [5.827, 2.368, 23.909], [4.388, 2.366, 22.39], [3.019, 9.36, 23.852], [9.877, 9.685, 20.253], [0.575, 5.869, 23.915], [8.667, 3.566, 17.964], [5.828, 5.872, 23.909], [8.581, 0.591, 17.717], [5.476, 0.684, 17.41], [6.98, 4.119, 23.475], [3.018, 5.863, 23.863], [4.377, 9.358, 20.322], [0.261, 4.116, 22.103], [9.645, 2.368, 22.382], [0.038, 7.652, 19.475], [2.982, 0.617, 21.904], [5.508, 4.116, 22.093], [3.019, 2.359, 23.868], [6.959, 5.434, 19.603], [9.646, 5.868, 22.378], [4.308, 2.467, 20.193], [0.576, 2.366, 23.919], [9.242, 7.937, 14.11], [9.381, 2.319, 20.305], [7.002, 8.548, 16.11], [8.557, 7.815, 18.896], [5.417, 5.316, 18.254], [1.781, 6.465, 16.962], [4.138, 5.714, 20.243], [7.226, 1.957, 17.031], [5.509, 7.614, 22.084], [4.39, 5.864, 22.389], [2.985, 7.604, 21.904], [8.266, 2.372, 23.847], [6.97, 7.755, 19.906], [4.831, 1.404, 13.95], [7.094, 0.855, 15.296], [1.728, 7.614, 23.488], [1.726, 4.113, 23.495], [8.235, 4.118, 21.89], [3.513, 4.587, 17.947], [3.39, 7.665, 19.688], [8.235, 0.622, 21.89], [6.976, 0.619, 23.473], [9.728, 5.769, 20.231], [1.333, 0.445, 19.952], [8.267, 9.369, 23.84], [2.92, 3.857, 19.795], [1.449, 7.632, 15.204], [8.368, 0.601, 19.678], [2.983, 4.106, 21.911], [0.577, 9.366, 23.916], [4.392, 9.365, 22.381], [1.557, 2.459, 19.846], [1.728, 0.614, 23.491], [0.775, 10.473, 17.992], [0.263, 7.619, 22.094], [8.54, 4.204, 19.83], [5.828, 9.368, 23.902], [8.267, 5.872, 23.842], [1.774, 6.39, 19.131], [8.238, 7.616, 21.887], [6.812, 9.78, 19.847], [5.368, 7.375, 18.76], [5.506, 0.618, 22.088], [9.315, 4.469, 16.374], [5.141, 0.647, 19.386], [7.918, 8.45, 11.882], [5.204, 9.892, 15.277], [1.597, 1.102, 14.819], [2.375, 9.958, 17.472], [9.475, 9.254, 16.062], [2.181, 0.974, 13.124], [0.272, 7.7, 17.52], [5.978, 3.601, 17.236], [7.789, 2.004, 13.307], [2.181, 2.581, 15.451], [5.515, 6.062, 16.337], [10.457, 0.62, 14.846], [2.665, 10.394, 15.789], [1.714, 8.884, 19.972], [4.19, 3.708, 15.452], [3.114, 0.474, 18.74], [3.682, 1.746, 12.693], [6.898, 6.878, 15.647], [2.916, 5.7, 15.249], [0.682, 4.882, 16.719], [6.845, 1.892, 19.304], [3.056, 8.322, 17.624]]}, "structure_after_r2SCAN": {"cell_angstrom": [10.5, 10.5, 29.0], "elements": "O O O O O Si Si O Si Si Si O Si Si O O O Si O Si Si O O Si Si Si O O O O O Si O O O O O O O O Si O O O Si O O O O O O O O Si O O O Si Si O Si Si Si O Si O Si O O O O O Hf O O O Hf O Hf O O O O O O O Hf O O O Hf Hf O O O O Hf O O O O O O Hf Hf O Hf O Hf O O Hf O O Hf Hf O O Hf O Hf O Hf O Hf O Hf O O Hf O Hf O O Hf O O O O O O O Hf Hf O Ac Ge Ge Ac O O O Ac O O O O O Ac O Ge Ge O O O O", "tags": "1010110000001111001011010011000100110011101000010101110010110100101101102112222212121122122122212121111111122221112221122112111222121212212112111111111111111111111111", "positions_angstrom": [[9.354, 7.237, 9.699], [6.463, 9.793, 5.081], [6.977, 6.937, 13.835], [7.145, 3.904, 5.462], [6.459, 3.791, 12.839], [9.354, 0.714, 8.849], [5.062, 9.721, 5.919], [4.737, 3.018, 6.005], [2.286, 0.317, 5.999], [1.471, 7.931, 7.268], [6.609, 5.971, 8.354], [3.157, 4.156, 7.735], [1.996, 6.812, 11.193], [8.59, 6.01, 10.444], [1.205, 8.181, 8.819], [1.974, 6.169, 12.704], [5.326, 6.929, 7.98], [5.747, 4.28, 6.197], [3.864, 7.674, 13.667], [3.699, 2.698, 7.195], [10.49, 8.371, 9.866], [5.017, 5.894, 12.048], [3.79, 0.089, 5.363], [5.208, 4.28, 11.983], [8.681, 3.822, 6.03], [6.807, 9.943, 8.348], [9.896, 9.894, 9.672], [5.502, 8.699, 12.106], [4.597, 8.189, 5.809], [6.177, 4.528, 7.748], [0.676, 4.201, 8.374], [4.172, 2.521, 9.925], [8.748, 3.639, 7.65], [8.982, 10.395, 5.142], [0.772, 7.898, 11.212], [7.032, 5.987, 9.915], [1.889, 9.407, 6.71], [8.011, 6.479, 7.634], [9.81, 2.111, 9.57], [7.72, 0.737, 8.785], [2.143, 4.352, 9.041], [4.516, 2.015, 8.414], [5.153, 3.73, 10.434], [9.978, 0.842, 7.358], [9.97, 1.032, 5.742], [5.452, 10.163, 7.458], [8.366, 7.775, 5.319], [2.626, 3.098, 9.959], [2.732, 6.909, 7.015], [3.384, 7.635, 11.045], [0.962, 0.732, 5.135], [3.873, 3.534, 12.691], [4.243, 1.297, 10.983], [4.518, 7.428, 12.177], [9.45, 2.54, 5.383], [2.49, 1.681, 6.872], [8.718, 6.03, 12.054], [7.912, 9.303, 5.66], [6.778, 9.355, 11.308], [6.511, 9.144, 9.708], [9.066, 6.73, 6.374], [8.342, 7.342, 12.968], [4.341, 6.862, 6.67], [4.889, 5.607, 5.765], [2.576, 6.736, 14.122], [9.337, 5.275, 5.692], [9.754, 3.611, 8.905], [7.03, 0.329, 11.804], [0.046, 7.358, 6.704], [2.041, 5.664, 10.015], [9.23, 4.567, 10.082], [7.828, 9.237, 7.294], [10.065, 9.15, 22.216], [8.643, 6.01, 16.078], [8.721, 2.96, 15.218], [0.678, 0.4, 21.936], [7.397, 7.4, 23.307], [6.245, 2.15, 23.746], [4.806, 2.148, 22.227], [3.437, 9.142, 23.689], [10.269, 9.484, 20.103], [0.993, 5.651, 23.752], [9.03, 3.405, 17.793], [6.246, 5.654, 23.746], [8.956, 0.45, 17.55], [5.877, 0.531, 17.262], [7.397, 3.901, 23.312], [3.436, 5.645, 23.7], [4.8, 9.141, 20.17], [0.679, 3.898, 21.94], [10.062, 2.15, 22.219], [0.426, 7.446, 19.382], [3.4, 0.399, 21.741], [5.926, 3.898, 21.93], [3.437, 2.141, 23.705], [7.363, 5.242, 19.47], [10.064, 5.65, 22.215], [4.71, 2.272, 20.036], [0.994, 2.148, 23.756], [9.418, 7.896, 13.956], [9.797, 2.112, 20.146], [7.254, 8.432, 16.133], [8.944, 7.602, 18.785], [5.794, 5.097, 18.145], [2.121, 6.262, 16.87], [4.555, 5.494, 20.101], [7.603, 1.78, 16.835], [5.927, 7.396, 21.921], [4.808, 5.646, 22.226], [3.403, 7.386, 21.74], [8.684, 2.154, 23.684], [7.344, 7.568, 19.756], [5.042, 1.384, 13.871], [7.411, 0.751, 15.094], [2.145, 7.396, 23.326], [2.144, 3.895, 23.332], [8.653, 3.9, 21.727], [3.878, 4.39, 17.812], [3.79, 7.467, 19.525], [8.653, 0.404, 21.727], [7.394, 0.401, 23.31], [10.135, 5.533, 20.086], [1.741, 0.227, 19.796], [8.684, 9.151, 23.677], [3.297, 3.646, 19.64], [1.61, 7.472, 15.166], [8.763, 0.419, 19.501], [3.401, 3.888, 21.748], [0.994, 9.148, 23.753], [4.81, 9.147, 22.218], [1.965, 2.236, 19.731], [2.146, 0.396, 23.328], [1.169, 10.261, 17.859], [0.681, 7.401, 21.932], [8.926, 3.99, 19.662], [6.246, 9.15, 23.74], [8.685, 5.654, 23.679], [2.175, 6.177, 19.038], [8.655, 7.398, 21.724], [7.217, 9.591, 19.68], [5.756, 7.166, 18.622], [5.924, 0.4, 21.925], [9.62, 4.351, 16.209], [5.558, 0.457, 19.208], [7.995, 8.406, 11.779], [5.543, 9.755, 15.004], [1.884, 0.956, 14.78], [2.762, 9.751, 17.316], [9.819, 9.039, 16.0], [2.382, 0.898, 13.055], [0.656, 7.512, 17.473], [6.37, 3.421, 17.121], [8.029, 1.982, 13.123], [2.496, 2.414, 15.425], [5.834, 5.863, 16.246], [10.764, 0.45, 14.825], [3.016, 10.203, 15.64], [2.123, 8.682, 19.868], [4.529, 3.578, 15.334], [3.523, 0.25, 18.586], [3.86, 1.71, 12.646], [7.158, 6.794, 15.597], [3.171, 5.592, 15.115], [0.968, 4.729, 16.649], [7.247, 1.715, 19.204], [3.423, 8.112, 17.488]]}, "run_times": ["melt and quench of 2 cells with the learned potential PET-MAD, 64 runs (166 atoms): 2,563 to 6,130 s each on 4 vCPUs (AMD EPYC, Intel Xeon).", "r²SCAN relaxation, 128 runs (166 atoms): 280 to 3,673 s each on 16 vCPUs (AMD EPYC, Intel Xeon).", "HSE06 single point, 4 runs (166 atoms): 729 to 1,142 s each on 16 vCPUs (AMD EPYC)."]}